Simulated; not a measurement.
{"formula": "Hf2SeS3", "space_group": "P-3m1", "property": "Seebeck coefficient against doping and temperature", "of": {"carriers": "electrons"}, "method": {"name": "Boltzmann equation at a constant relaxation time, on HSE06's bands with spin–orbit coupling, as our own script fitted them to its levels and r²SCAN's", "program": "The DFT code and BoltzTraP2 26.3.1", "known_error": "In our only tests with gaps over 1 eV in r²SCAN, on three oxides and TiCoSb, whose gaps reach 2.2 eV, it fell short of all 14 measured coefficients, typically by a third."}, "notes": ["BoltzTraP2 interpolated the bands from 142 k-points that symmetry leaves distinct, and misses further points near the edges by about 2 meV.", "Each mass is that of one parabolic band with as many electrons and the same conductivity or Seebeck coefficient.", "The values without an axis are for grains of all orientations side by side.", "While one sign of carrier conducts, the coefficient depends on how the relaxation time changes with energy, and not on its length. The second set of values has scattering in proportion to the density of states, which in doped crystals missed measurements by more, nearly always falling short, and sometimes had the wrong sign.", "Doping only moves the Fermi level in the static crystal's bands, which is crude at 10²¹ per cm³. Phonon drag and polarons are left out, and whether the crystal can be so doped or so heated isn't calculated."], "caution": "Some of these results are doubtful; see the notes after them.", "values": {"net_doping_per_cm3": [1e+18, 1e+19, 1e+20, 1e+21], "seebeck_coefficient_microvolt_per_K": {"300 K": [-431, -240, -99, -73], "600 K": [-572, -378, -214, -129], "900 K": [-683, -487, -305, -167]}, "seebeck_coefficient_with_scattering_by_density_of_states_microvolt_per_K": {"300 K": [-363, -175, -32, -28], "600 K": [-464, -269, -95, -55], "900 K": [-542, -346, -164, -84]}, "seebeck_coefficient_by_axis_microvolt_per_K": {"a": {"300 K": [-432, -242, -102, -76], "600 K": [-577, -383, -219, -132], "900 K": [-690, -493, -311, -170]}, "c": {"300 K": [-421, -229, -79, -34], "600 K": [-528, -332, -159, -60], "900 K": [-601, -407, -222, -86]}}, "conductivity_over_relaxation_time_1e18_per_ohm_m_s": {"300 K": [0.048, 0.47, 3.8, 28], "600 K": [0.038, 0.38, 3.4, 30], "900 K": [0.034, 0.34, 3.2, 30]}, "conductivity_over_relaxation_time_by_axis_1e18_per_ohm_m_s": {"a": {"300 K": [0.063, 0.61, 5.2, 40], "600 K": [0.052, 0.51, 4.7, 42], "900 K": [0.047, 0.47, 4.5, 44]}, "c": {"300 K": [0.017, 0.17, 1.2, 4.5], "600 K": [0.012, 0.11, 0.91, 4.0], "900 K": [0.0076, 0.075, 0.66, 3.5]}}, "undoped_seebeck_coefficient_microvolt_per_K": {"900 K": 51}, "undoped_seebeck_coefficient_with_scattering_by_density_of_states_microvolt_per_K": {"900 K": -273}, "undoped_seebeck_coefficient_by_axis_microvolt_per_K": {"a": {"900 K": -153}, "c": {"900 K": 718}}, "undoped_conductivity_over_relaxation_time_1e18_per_ohm_m_s": {"900 K": 0.0012}, "undoped_conductivity_over_relaxation_time_by_axis_1e18_per_ohm_m_s": {"a": {"900 K": 0.0014}, "c": {"900 K": 0.00083}}, "undoped_carriers_of_each_sign_per_cm3": {"900 K": 1.7e+16}, "fermi_level_above_the_conduction_band_bottom_eV": {"300 K": [-0.06, 0.0, 0.1, 0.29], "600 K": [-0.2, -0.08, 0.06, 0.27], "900 K": [-0.37, -0.19, 0.0, 0.25]}, "conductivity_mass_in_electron_masses": {"300 K": [0.59, 0.61, 0.73, 1.0], "600 K": [0.73, 0.74, 0.82, 0.95], "900 K": [0.84, 0.84, 0.87, 0.93]}, "seebeck_mass_in_electron_masses": {"300 K": [0.62, 0.63, 0.77, 2.5], "600 K": [0.92, 0.94, 1.2, 2.5], "900 K": [1.5, 1.5, 1.6, 2.4]}, "highest_power_factor_over_relaxation_time_1e10_W_per_m_K2_s": {"300 K": 15, "600 K": 49, "900 K": 85}, "doping_at_that_power_factor_per_cm3": {"300 K": 1e+21, "600 K": 1e+21, "900 K": 1e+21}, "seebeck_coefficient_at_that_power_factor_microvolt_per_K": {"300 K": -73, "600 K": -129, "900 K": -167}, "with_a_coefficient_of_at_least_100_microvolt_per_K": {"highest_power_factor_over_relaxation_time_1e10_W_per_m_K2_s": {"300 K": 3.8}, "doping_at_that_power_factor_per_cm3": {"300 K": 1e+20}, "seebeck_coefficient_at_that_power_factor_microvolt_per_K": {"300 K": -101}}, "gap_of_these_bands_eV": 1.44}, "structure": {"cell": {"a": 7.316, "c": 5.995}, "sites": [["Hf", "1a", 0, 0, 0], ["Hf", "3e", 0.5, 0, 0], ["Se", "2d", "1/3", "2/3", 0.2693], ["S", "6i", 0.1669, 0.8331, 0.7631]], "relaxed_in": "r²SCAN+rVV10", "starting_structure": "a calculated one from the Alexandria database"}, "ground_state": {"method": "r²SCAN+rVV10", "program": "dft", "energy_above_hull_meV_per_atom": 3, "magnetic_order": "none"}, "notes_on_the_results": {"notes": ["The bands are r²SCAN's, corrected by a fit to HSE06's own levels at 36 k-points. Near the edges the fit misses a point that is left out of it by about 2 meV, on average.", "The bands have a gap of 1.44 eV, against a gap of 1.00 eV in r²SCAN with spin–orbit coupling.", "Within 0.3 eV of their bottom, the conduction bands have minima at A (one valley) and at A (one valley, shared by 2 bands, 0.22 eV higher). Valleys with a barrier of under 15 meV between them count as one.", "The undoped values hang on the gap, and the coefficient above all on the assumption that electrons and holes have the same relaxation time. At 900 K the two sets disagree even in its sign, so the bands alone don't settle it. At 900 K they hold only for a perfect crystal, since a real one's defects can outnumber so few carriers. At 300 and 600 K the gap is too wide for the sums to give them.", "The highest power factor is sought among the dopings of 10¹⁷ to 10²¹ per cm³ that give the coefficient the carriers' own sign, and leave the Fermi level within 0.5 eV of the gap. At 300, 600 and 900 K it is still rising at one of those limits. At 300 K its coefficient is under 100 μV/K in size, so the carriers' own conduction of heat would leave a poor thermoelectric.", "The remaining notes are on the crystal's structure and ground state.", "At its size, the gap in r²SCAN+rVV10 is typically 20 to 40% too narrow, by our tests, and can be under half the real one."]}, "run_times": {"this_property": ["r²SCAN single point, 2 runs (12 atoms): 13 s (48 k-points) and 13 s (175 k-points) on 4 vCPUs (AMD EPYC).", "r²SCAN single point with band energies, 2 runs (12 atoms, 48 k-points): 14 s (bands at 26 k-points) and 22 s (bands at 56 k-points) on 4 vCPUs (AMD EPYC).", "r²SCAN+SOC single point with band energies, 6 runs (12 atoms, 48 k-points): from 11 s (bands at 6 k-points) to 34 s (bands at 77 k-points) on 16 vCPUs (AMD EPYC), summing to 1.9 min.", "Gaussian-process model of a hybrid's correction to the bands, 3 runs: 1 to 2 s each on 4 vCPUs (Intel Xeon), summing to 4 s.", "HSE06+SOC single point with band energies, 3 runs (12 atoms, 18 k-points, light settings): from 92 s (bands at 9 k-points) to 2.2 min (bands at 12 k-points) on 32 vCPUs (AMD EPYC), summing to 5.3 min.", "BoltzTraP2, band interpolation and Boltzmann transport (12 atoms, 9 bands, 142 irreducible k-points): 3 s on 4 vCPUs (Intel Xeon).", "BoltzTraP2, band interpolation and search for valleys (12 atoms, 9 bands, 142 irreducible k-points): 2 s on 4 vCPUs (Intel Xeon).", "Together these used 3.4 vCPU-hours."]}}